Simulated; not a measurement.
{"film": "amorphous In–Zn oxide (In:Zn = 1:5)", "defect": "an oxygen vacancy", "method": "Plane-wave PAW DFT in VASP 6.6.1, with the potentials In_d, Ga_d_GW, Zn, O and H, at 450 eV, in a periodic amorphous cell of about 72 metal atoms, made self-consistent at the one k-point (¼, ¼, ¼). Each run begins with a rough one in PBEsol, which in a charged cell gives a BRMIX warning, as it starts from neutral atoms. Every run is a single point at a structure that r²SCAN relaxed in our DFT code, in a cell that a learned potential had quenched. A defect's structure is a minimum from a search about one site. It needn't be the lowest there, nor its charge the stable one. The cell has one defect for about 100 O, and a uniform background cancels any charge. Its O are matched to the perfect film's by the least movement, which also names any vacant site, and a distance from the defect is from the nearest of that site and its H. The O K edge is the absorption of X-rays by one O's 1s electron, in the dipole approximation, as the mean of three polarisations. The cell is made self-consistent, without spin, with a whole 1s electron or half of one taken from that O and from the cell, in the meta-GGA r²SCAN or LAK. With that density held, the empty levels are found at four special k-points. A line's energy is its level, plus the cost in total energy of the whole hole in the same functional, plus one constant for each method, which puts crystalline ZnO's highest peak at 537.6 eV, the median of seven published spectra, which span 1.1 eV. Lines are Gaussians, 1 eV wide at half height, and there are no vibrations or excitations of a second electron. Everything is for 528 to 548 eV. The edge is where the cross-section first reaches 0.25 Mb, the mean energy is weighted by it, and a peak is a maximum that stands out by 3% of the highest. An initial-state shift is the depth of r²SCAN's 1s level with no hole, less the mean in the perfect cell. For that, the levels of the half of the atoms that lie furthest from the defect are aligned with the perfect cell's. The O is the hydroxyl's, or at a vacancy the one within 4 Å whose level the vacancy changes most, up or down. It's compared with the O at the same site of the perfect film. A film's spectrum would be the mean over all its O. The initial-state shifts aren't corrected for the charged defect's periodic images or background. In, Ga and Zn count as bonded to O within 2.65, 2.35 and 2.5 Å, and to H within 2.45, 2.2 and 2.25, and H to O within 1.3.", "film's_making": "The film is modelled by 6 cubic, periodic and stoichiometric cells of 150 atoms, with no surface and no hydrogen of their own. A learned potential cooled each from a melt, at 30 K/ps from 1,900 to 700 K, at no pressure. Most compositions were cooled more slowly, but those like this one then tend to crystallise. 2 more of this film's cells were dropped for beginning to crystallise. r²SCAN relaxed the cells to zero pressure, though a cube keeps a shear stress of about 1 GPa, and aged them: it put a vacancy (neutral, and +2) or a proton at each O, or a hydride beside each metal atom, relaxed, undid that and relaxed again, and kept any form that was over 0.04 eV lower with no O–O or metal–metal bond. A wider search can still find lower ones. A sputtered or ALD film isn't made so, and its structure may differ.", "known_errors": "At three sites in r²SCAN with a whole hole, a 3×3×3 mesh in place of the four k-points changed the cross-section by 1% on average, and moved the edge and peaks by at most 0.1 eV, though a faint peak can come or go. No larger cell was tried, and no second code has repeated a spectrum.", "lab_check": "Six measured peaks of crystalline β-Ga₂O₃, In₂O₃ and Mg(OH)₂ were compared with our nearest ones. On the scale that we had fixed beforehand, from the highest peaks of ZnO and MgO, r²SCAN's with a whole hole were 1.0 eV off on average, or 30% of the peaks' spacing, which misses our bar of 15%. That matched different peaks of MgO, so after seeing the spectra we set the scale here on ZnO alone. On it the miss is 0.5 eV (15%) with a whole hole in either functional, which is no fresh test. Half a hole does as well on the oxides, but gives no separate first peak in the hydroxide. The heights weren't checked, and we found no measured spectrum of a film like these or of a defect.", "series": "O K edges: oxygen vacancies in amorphous In–Zn oxide (In:Zn = 1:5)", "cell": {"name": "cell 2, site 94", "atoms_with_no_defect": "In12 Zn60 O78", "side_Å": 12.24, "film's_density_g/cm³": 5.92}, "charge": "+2", "metals_about_the_vacant_site_in_the_perfect_film": "In2Zn2", "atoms_within_4_Å_of_the_defect_or_described_below,_by_their_numbers_in_this_cell,_xyz_in_Å": "the vacant site: 0.00 0.00 0.00; In 4: -1.52 0.92 -0.27; O 84: -0.90 0.41 1.87; Zn 19: 0.81 -0.51 -1.95; O 77: 1.44 -1.40 1.42; Zn 71: 1.02 0.33 2.30; O 76: 0.14 -2.17 -1.33; In 0: -0.11 -2.74 0.79; O 128: -2.02 -0.26 -2.01; O 145: 2.57 -0.09 -1.31; Zn 22: 3.00 -0.82 0.51; O 92: -1.06 2.51 -1.80; O 140: -2.20 -2.42 0.21; O 126: -1.87 2.72 0.81; O 112: 0.52 0.77 -3.33; Zn 52: -1.80 -2.23 -1.98; O 83: -3.56 0.55 0.00; Zn 39: -1.50 -1.09 3.10; O 134: 1.72 2.19 2.34; Zn 25: -1.64 2.26 2.72; Zn 58: -3.66 -1.26 0.79; O 137: -0.38 -2.68 2.94", "O": "atom 128", "is": "the most changed O within 4 Å", "neighbours_(and_how_many_O_each_metal_has)": "Zn at 1.97 Å (4 O), Zn at 1.98 Å (5 O), Zn at 2.07 Å (4 O), In at 2.16 Å (5 O)", "from_the_defect_Å": 2.86, "in_the_perfect_film": "Zn at 1.94 Å (4 O), Zn at 1.98 Å (4 O), Zn at 2.02 Å (5 O), In at 2.13 Å (5 O)", "moved_from_there_Å": 0.37, "initial-state_shift_in_r²SCAN_eV": -0.06, "of_which_the_change_from_the_perfect_film_eV": 0.39, "absorption_in_the_perfect_film": {"cross-section_in_Mb_at_every_0.5_eV_from_528_eV": {"r²SCAN, whole hole": "0.00 0.00 0.00 0.00 0.01 0.02 0.05 0.13 0.24 0.37 0.56 0.78 0.91 0.92 0.95 0.96 0.81 0.64 0.59 0.65 0.78 0.91 0.90 0.75 0.61 0.51 0.43 0.40 0.40 0.38 0.37 0.40 0.45 0.45 0.39 0.35 0.35 0.36 0.36 0.33 0.34", "r²SCAN, half a hole": "0.00 0.00 0.00 0.01 0.02 0.05 0.11 0.18 0.26 0.37 0.55 0.75 0.86 0.91 0.97 1.04 0.91 0.72 0.66 0.78 0.98 1.10 1.08 0.94 0.78 0.64 0.56 0.54 0.50 0.46 0.47 0.53 0.57 0.51 0.44 0.42 0.43 0.42 0.38 0.38 0.42", "LAK, whole hole": "0.00 0.00 0.00 0.00 0.01 0.02 0.06 0.14 0.25 0.39 0.59 0.80 0.89 0.90 0.95 0.92 0.74 0.59 0.56 0.63 0.76 0.86 0.84 0.71 0.59 0.49 0.42 0.38 0.38 0.36 0.36 0.39 0.44 0.44 0.38 0.35 0.35 0.36 0.36 0.33 0.34"}, "peaks_in_eV_(and_Mb)": {"r²SCAN, whole hole": "535.3 (0.97), 538.7 (0.93), 544.2 (0.46)", "r²SCAN, half a hole": "535.4 (1.04), 538.6 (1.11), 543.9 (0.57)", "LAK, whole hole": "535.1 (0.95), 538.7 (0.87), 544.2 (0.45)"}, "edge_eV": {"r²SCAN, whole hole": 532.06, "r²SCAN, half a hole": 531.96, "LAK, whole hole": 531.99}, "mean_energy_eV": {"r²SCAN, whole hole": 538.72, "r²SCAN, half a hole": 538.93, "LAK, whole hole": 538.68}}, "absorption_with_the_defect": {"cross-section_in_Mb_at_every_0.5_eV_from_528_eV": {"r²SCAN, whole hole": "0.00 0.00 0.00 0.04 0.18 0.28 0.26 0.25 0.30 0.37 0.45 0.56 0.71 0.79 0.79 0.78 0.74 0.68 0.67 0.68 0.72 0.77 0.72 0.64 0.61 0.58 0.54 0.52 0.54 0.55 0.52 0.47 0.44 0.45 0.47 0.43 0.36 0.31 0.30 0.30 0.30", "r²SCAN, half a hole": "0.00 0.00 0.02 0.13 0.31 0.39 0.34 0.30 0.32 0.38 0.48 0.64 0.77 0.80 0.79 0.82 0.80 0.75 0.74 0.81 0.92 0.91 0.82 0.77 0.72 0.65 0.64 0.67 0.70 0.68 0.63 0.57 0.56 0.59 0.57 0.50 0.41 0.37 0.36 0.34 0.35", "LAK, whole hole": "0.00 0.00 0.01 0.09 0.23 0.25 0.22 0.25 0.31 0.38 0.46 0.59 0.71 0.74 0.75 0.74 0.69 0.63 0.64 0.66 0.71 0.73 0.68 0.62 0.58 0.55 0.51 0.50 0.52 0.53 0.51 0.47 0.44 0.45 0.46 0.42 0.36 0.31 0.30 0.30 0.30"}, "peaks_in_eV_(and_Mb)": {"r²SCAN, whole hole": "530.6 (0.28), 534.7 (0.79), 538.4 (0.77), 542.3 (0.55), 544.9 (0.47)", "r²SCAN, half a hole": "530.4 (0.39), 535.6 (0.83), 538.1 (0.93), 542.0 (0.70), 544.6 (0.59)", "LAK, whole hole": "530.3 (0.26), 535.0 (0.75), 538.3 (0.73), 542.4 (0.53), 544.9 (0.46)"}, "edge_eV": {"r²SCAN, whole hole": 530.27, "r²SCAN, half a hole": 529.83, "LAK, whole hole": 530.14}, "mean_energy_eV": {"r²SCAN, whole hole": 538.71, "r²SCAN, half a hole": 538.77, "LAK, whole hole": 538.67}}, "change_from_the_perfect_film_eV": {"edge": {"r²SCAN, whole hole": -1.79, "r²SCAN, half a hole": -2.14, "LAK, whole hole": -1.86}, "mean energy": {"r²SCAN, whole hole": -0.01, "r²SCAN, half a hole": -0.16, "LAK, whole hole": -0.01}}, "run_times": ["r²SCAN ground state, with core levels and field gradients, in VASP, 2 runs (149 to 150 atoms): 357 to 463 s each on 16 vCPUs (AMD EPYC, Intel Xeon).", "r²SCAN single point with a core hole, and its absorption at that density, in VASP, 2 runs (149 to 150 atoms): 1,018 to 1,768 s each on 16 vCPUs (AMD EPYC).", "r²SCAN single point with half a core hole, and its absorption at that density, in VASP, 2 runs (149 to 150 atoms): 1,057 s each on 16 vCPUs (Intel Xeon).", "LAK single point with a core hole, and its absorption at that density, in VASP, 2 runs (149 to 150 atoms): 1,172 to 1,251 s each on 16 vCPUs (AMD EPYC, Intel Xeon).", "LAK ground state, with core levels and field gradients, in VASP, 2 runs (149 to 150 atoms): 375 to 418 s each on 16 vCPUs (Intel Xeon)."]}